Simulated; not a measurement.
{"title": "SiH₄(g) + NH₂* → NH(SiH₃)* + H₂(g), at a surface Ga atom on otherwise H-covered GaN(0001)", "sort": "exchange with a surface group", "process": "epitaxy on GaN from the vapour, or its doping, pretreatment or contamination", "equation": "SiH₄(g) + NH₂* → NH(SiH₃)* + H₂(g)", "surface": "H-covered GaN(0001): the face that ends in Ga. Three top atoms in four bear H, except at the reacting site. The site is two neighbouring top atoms (Ga and Ga), of which the first bears NH₂ and the second H. The step takes place at the first of those two atoms. In the equation, * marks a group on the surface.", "molecules": ["silane"], "series": [{"series": "exchange with a surface group, as the reaction changes (crystal: GaN; face: (0001); cover of the other sites: H; other atom's group: H; at a surface Ga atom, with one top atom in four uncovered)", "what_changes": "the reaction", "here": "SiH₄(g) + NH₂* → NH(SiH₃)* + H₂(g)"}, {"series": "exchange with a surface group, as the crystal changes (reaction: SiH₄(g) + NH₂* → NH(SiH₃)* + H₂(g); face: (0001); cover of the other sites: H; other atom's group: H)", "what_changes": "the crystal", "here": "GaN, at a surface Ga atom, with one top atom in four uncovered"}], "method": {"slab": "The slab has 8 atomic layers, and was built at the bulk's r²SCAN+rVV10 lattice constants. Its lowest two layers are held, as is the underside's ending of H on three dangling bonds in four and BF₃ on the fourth. The top's reconstruction and cover were chosen, and weren't tested against others. For this record DFT relaxed all but the 45 held atoms of the slab's 128 (Ga₄₈B₃N₄₉H₁₉F₉), in a periodic cell of 11.01 by 11.01 Å at 120° (1.05 nm²) that is 27.5 Å high.", "dft": "Plane-wave PAW DFT in our DFT code, with a cutoff of 570 eV (around which the plane waves fade out), a 2×2 mesh of k-points shifted from Γ by 0.5 and 0.5 of a step, Gaussian smearing of 0.02 eV and a dipole correction. Each gas is one molecule in a box, at the same cutoff. Structures were converged on r²SCAN+rVV10's own forces, to 0.03 eV/Å unless a doubt says otherwise, by our optimiser, in which a learned potential only chooses the next point. Each energy is then a single point with a search for lower electronic states, magnetic ones included. The values in HSE06-D3(BJ), rev-vdW-DF2, RPBE and ωB97M-V are such single points on r²SCAN+rVV10's structures, and not those methods' own minima or saddles. RPBE has no dispersion term, so can put a state that dispersion binds, as it does a large adsorbed molecule, far too high.", "search": "Paths were searched with the potential PET-MAD (PET-MAD-S 1.6, learned from r²SCAN without spin), with D3(BJ) added. From 4 choices of reacting atoms it relaxed 112 poses with the bonds half made, tried to climb from 16 of them to saddles, and drove the bonds from 10 other starts, and found 6 paths, repeats included. The choices were of these sorts: the two bonds swap partners; the molecule's Si atom gives one of its own H atoms to the leaving group, and takes the surface's. 2 of the lowest paths were then tried in DFT. The record gives one that runs downhill from the gas if there is one, and otherwise the lowest, preferring those without side reactions. Each saddle has a negative curvature in DFT, and was followed down on both sides. A lower path, or another reaction altogether, may exist. Any barrier between the gas and the path's start wasn't searched for in DFT.", "zero_point_terms": "They are harmonic, from the vibrations of 9 atoms at and around the reacting bonds, with all the others held. Each is for r²SCAN+rVV10's own states, and needn't suit a method whose value is between others.", "warnings": "The optimiser's points go through the program's interface for dynamics, which can warn of a trajectory's energy whenever the search jumps to an unrelated structure. A real change of electronic state at a given structure shows against its single point, and is then listed as a doubt."}, "known_errors": ["This sort of step hasn't been checked against measurements. Where 17 of our saddles' energies from the gas were set against experiments, mostly for small molecules on silicon and metals, r²SCAN+rVV10 was off by 0.38 eV on average (70% of their mean size), and too low in 16. On the same structures the error was 0.30 eV (55%) in rev-vdW-DF2, 0.28 eV (51%) in RPBE.", "In 94 random steps of this kind, a second search with two to four times the tries found a path more than 0.1 eV lower, or one with no barrier, in 6, where barriers averaged 1.0 eV. Six slower ones hadn't ended, and neither search can find a mechanism that wasn't among its routes.", "On our structures, mostly of non-metals, VASP's single points repeated 133 of r²SCAN+rVV10's barriers to 0.008 eV on average (1% of their mean size), and 159 reaction energies to 0.012 eV (1%). A finer k-mesh moved such values by under 0.01 eV on average (under 1%), and by 0.17 eV at most.", "Energies are electronic ones, extrapolated to no smearing, with no zero-point, thermal or entropy terms and no spin–orbit coupling. They hold for this slab and coverage, and the slab's size wasn't varied for this case."], "doubts": ["Some of these results are doubtful; see the notes after them."], "reacting_bonds": {"site_and_mechanism": "the two bonds swap partners", "bonds_to_form": ["Si129–N126", "H130–H127"], "bonds_to_break": ["Si129–H130", "N126–H127"]}, "outcome": "One saddle was found on the path.", "values": [{"quantity": "barrier, for a later part of the step", "definition": "The energy of the saddle less that of the path's start.", "eV": {"r²SCAN+rVV10": 1.23, "HSE06-D3(BJ)": 1.28, "rev-vdW-DF2": 1.15, "RPBE": 1.17, "ωB97M-V": 1.46}, "agreement": "The slab's 4 methods with dispersion span 0.31 eV, or 25% of r²SCAN+rVV10's value.", "zero_point_term_to_add_eV": {"r²SCAN+rVV10": -0.16}}, {"quantity": "saddle's energy from the gas, for a later part of the step", "definition": "The energy of the saddle less that of the reactants apart. It's negative where the saddle lies below the gas's level.", "eV": {"r²SCAN+rVV10": -0.45, "HSE06-D3(BJ)": -0.48, "rev-vdW-DF2": -0.32, "RPBE": 0.38, "ωB97M-V": -0.29}, "agreement": "The slab's 4 methods with dispersion agree on the sign, and span 0.19 eV, or 42% of r²SCAN+rVV10's value. RPBE, without dispersion, has the opposite sign to r²SCAN+rVV10.", "zero_point_term_to_add_eV": {"r²SCAN+rVV10": -0.07}}, {"quantity": "reverse barrier, for a part of the step", "definition": "The energy of the saddle less that of the path's end.", "eV": {"r²SCAN+rVV10": 0.37, "HSE06-D3(BJ)": 0.39, "rev-vdW-DF2": 0.34, "RPBE": 0.41, "ωB97M-V": 0.55}, "agreement": "The slab's 4 methods with dispersion span 0.21 eV, or 57% of r²SCAN+rVV10's value.", "zero_point_term_to_add_eV": {"r²SCAN+rVV10": 0.03}}, {"quantity": "adsorption energy", "definition": "The energy of the adsorbed complex less that of the reactants apart. It's negative where the gas binds, before it reacts. Only places near the reacting sites were searched.", "eV": {"r²SCAN+rVV10": -0.59, "HSE06-D3(BJ)": -0.68, "rev-vdW-DF2": -0.5, "RPBE": 0.04, "ωB97M-V": -0.62}, "agreement": "The slab's 4 methods with dispersion agree on the sign, and span 0.18 eV, or 31% of r²SCAN+rVV10's value. RPBE, without dispersion, has the opposite sign to r²SCAN+rVV10.", "zero_point_term_to_add_eV": {"r²SCAN+rVV10": 0.05}}, {"quantity": "reaction energy", "definition": "The energy of the products apart less that of the reactants apart. It's negative where the step releases energy. The surface after was relaxed from this path's end, and may not be in its lowest form.", "eV": {"r²SCAN+rVV10": -0.59, "HSE06-D3(BJ)": -0.61, "rev-vdW-DF2": -0.49, "RPBE": -0.06, "ωB97M-V": -0.57}, "agreement": "The slab's 4 methods with dispersion agree on the sign, and span 0.12 eV, or 20% of r²SCAN+rVV10's value. RPBE, without dispersion, has the same sign as r²SCAN+rVV10.", "zero_point_term_to_add_eV": {"r²SCAN+rVV10": -0.19}}, {"quantity": "reaction energy before anything leaves", "definition": "The energy of the path's end less that of the reactants apart.", "eV": {"r²SCAN+rVV10": -0.83, "HSE06-D3(BJ)": -0.87, "rev-vdW-DF2": -0.67, "RPBE": -0.02, "ωB97M-V": -0.84}, "agreement": "The slab's 4 methods with dispersion agree on the sign, and span 0.20 eV, or 24% of r²SCAN+rVV10's value.", "zero_point_term_to_add_eV": {"r²SCAN+rVV10": -0.11}}, {"quantity": "desorption energy of what leaves", "definition": "The energy of the products apart less that of the path's end. It includes the surface's relaxation afterwards, and no barrier to it was searched for.", "eV": {"r²SCAN+rVV10": 0.24, "HSE06-D3(BJ)": 0.25, "rev-vdW-DF2": 0.18, "RPBE": -0.03, "ωB97M-V": 0.26}, "agreement": "The slab's 4 methods with dispersion agree on the sign, and span 0.08 eV, or 33% of r²SCAN+rVV10's value.", "zero_point_term_to_add_eV": {"r²SCAN+rVV10": -0.09}}], "notes": ["No rate is given, since the barrier or the vibrations that were calculated don't support one."], "states": {"about": "All of these are r²SCAN+rVV10's, unless a key names another method. An atom's number is its place in the cell, and a bonded neighbour is any atom within about 1.3 times the sum of the covalent radii, which at a saddle can be a mere contact. Energies count from the surface before the step, with any arriving gas far away. An imaginary wavenumber is from DFT's curvature along a direction that the optimiser's model gave, so its size is a lower limit. Stiff vibrations are the harmonic ones above 1300 cm⁻¹, of the atoms around the reacting bonds alone. A slab's gap and edges are those of the whole thin slab at its k-points, surface states and underside included, so they aren't the material's own. Those points omit Γ, so they can overstate even the slab's gap, and serve only to compare states. Where a molecule has no bound empty level, its LUMO is a state of its box. The dipole is the whole cell's, and is positive where its positive end is on top.", "in_order": [{"state": "the surface before the step", "is": "a minimum", "lengths_Å": {"N126–H127": 1.02}, "stiff_vibrations_per_cm": [1543, 3430, 3526], "bonded_neighbours_Å": {"N126": "H128 1.02, H127 1.02, Ga6 2.08, Ga1 2.09", "H127": "N126 1.02"}, "bader_charges_e": {"N126": -1.3, "H127": 0.4}, "gap_eV": {"r²SCAN+rVV10": 3.23, "HSE06-D3(BJ)": 4.12}, "band_edges_from_the_vacuum_eV": {"r²SCAN+rVV10": {"highest_filled": -6.6, "lowest_empty": -3.37}, "HSE06-D3(BJ)": {"highest_filled": -7.12, "lowest_empty": -3.0}}, "dipole_e_Å": 0.96}, {"state": "the arriving gas", "is": "a molecule of SiH₄", "lengths_Å": {"Si129–H130": 1.48}, "stiff_vibrations_per_cm": [2237, 2242, 2242, 2243], "bonded_neighbours_Å": {"Si129": "H132 1.48, H131 1.48, H130 1.48, H133 1.48", "H130": "Si129 1.48"}, "bader_charges_e": {"Si129": 2.77, "H130": -0.69}, "homo_lumo_gap_eV": {"r²SCAN+rVV10": 8.8, "HSE06-D3(BJ)": 9.0}}, {"state": "the adsorbed complex", "is": "a minimum off the path, the lowest that was found with the gas whole, which may lie at another site", "energy_eV": -0.59, "lengths_Å": {"Si129–H130": 1.47, "H131–Ga10": 1.93, "Si129–Ga10": 3.29}, "stiff_vibrations_per_cm": [1538, 2080, 2244, 2274, 2288, 3429, 3526], "bonded_neighbours_Å": {"Ga10": "N22 1.89, N24 1.90, N20 1.91, H131 1.93", "Si129": "H133 1.47, H130 1.47, H132 1.48, H131 1.52", "H130": "Si129 1.47", "H131": "Si129 1.52, Ga10 1.93"}, "bader_charges_e": {"Ga10": 1.59, "Si129": 2.76, "H130": -0.67, "H131": -0.68, "sum over the atoms from the gas": 0.06}, "gap_eV": {"r²SCAN+rVV10": 3.27, "HSE06-D3(BJ)": 4.16}, "dipole_e_Å": 1.28, "other_bonds_since_the_reactants": "Ga10–H131 formed"}, {"state": "the path's start", "is": "a minimum", "energy_eV": -1.68, "lengths_Å": {"Si129–N126": 1.79, "H130–H127": 2.74, "Si129–H130": 4.85, "N126–H127": 1.02}, "stiff_vibrations_per_cm": [1553, 1912, 2070, 2284, 2299, 3352, 3414], "bonded_neighbours_Å": {"N126": "H128 1.02, H127 1.02, Si129 1.79, Ga6 2.08", "H127": "N126 1.02", "Si129": "H132 1.47, H131 1.47, H133 1.51, N126 1.79", "H130": "Ga1 1.56"}, "bader_charges_e": {"N126": -1.57, "H127": 0.44, "Si129": 2.88, "H130": -0.41, "sum over the atoms from the gas": 0.43}, "gap_eV": {"r²SCAN+rVV10": 3.25, "HSE06-D3(BJ)": 4.13}, "dipole_e_Å": 1.26, "other_bonds_since_the_reactants": "Ga1–H130 formed, and Ga1–N126 parted"}, {"state": "the saddle", "is": "a saddle", "energy_eV": -0.45, "lengths_Å": {"Si129–N126": 1.74, "H130–H127": 0.89, "Si129–H130": 4.01, "N126–H127": 1.58}, "angles_deg": {"H130–Si129–N126": 20, "H127–N126–Si129": 141, "Si129–H130–H127": 6, "N126–H127–H130": 166}, "imaginary_wavenumber_per_cm": 506, "stiff_vibrations_per_cm": [1305, 1807, 2228, 2254, 2285, 3379], "bonded_neighbours_Å": {"N126": "H128 1.02, Si129 1.74, Ga6 1.94", "H127": "H130 0.89", "Si129": "H131 1.47, H132 1.48, H133 1.55, N126 1.74", "H130": "H127 0.89, Ga1 1.86"}, "bader_charges_e": {"N126": -1.69, "H127": 0.3, "Si129": 2.88, "H130": -0.31}, "gap_eV": {"r²SCAN+rVV10": 3.22, "HSE06-D3(BJ)": 4.11}, "dipole_e_Å": 0.97, "other_bonds_since_the_reactants": "Ga1–H130 formed, and Ga1–N126 parted"}, {"state": "the path's end", "is": "a minimum", "energy_eV": -0.83, "lengths_Å": {"Si129–N126": 1.69, "H130–H127": 0.76, "Si129–H130": 5.11, "N126–H127": 3.21}, "stiff_vibrations_per_cm": [1748, 2244, 2267, 3490, 4220], "bonded_neighbours_Å": {"N126": "H128 1.02, Si129 1.69, Ga6 1.90", "H127": "H130 0.76", "Si129": "H131 1.47, H132 1.48, H133 1.60, N126 1.69", "H130": "H127 0.76"}, "bader_charges_e": {"N126": -1.78, "H127": 0.01, "Si129": 2.89, "H130": 0.0}, "gap_eV": {"r²SCAN+rVV10": 3.28, "HSE06-D3(BJ)": 4.18}, "dipole_e_Å": 0.99, "other_bonds_since_the_reactants": "Ga10–H133 formed, and Ga1–N126 parted"}, {"state": "the surface after the step", "is": "a minimum", "lengths_Å": {"Si129–N126": 1.69}, "stiff_vibrations_per_cm": [1750, 2245, 2266, 3496], "bonded_neighbours_Å": {"N126": "H128 1.02, Si129 1.69, Ga6 1.90", "Si129": "H131 1.47, H132 1.48, H133 1.60, N126 1.69"}, "bader_charges_e": {"N126": -1.78, "Si129": 2.89}, "gap_eV": {"r²SCAN+rVV10": 3.24, "HSE06-D3(BJ)": 4.14}, "band_edges_from_the_vacuum_eV": {"r²SCAN+rVV10": {"highest_filled": -6.66, "lowest_empty": -3.42}, "HSE06-D3(BJ)": {"highest_filled": -7.19, "lowest_empty": -3.05}}, "dipole_e_Å": 0.91, "other_bonds_since_the_reactants": "Ga10–H133 formed, and Ga1–N126 parted"}, {"state": "the leaving gas", "is": "a molecule of H₂", "lengths_Å": {"H130–H127": 0.74}, "stiff_vibrations_per_cm": [4430], "bonded_neighbours_Å": {"H127": "H130 0.74", "H130": "H127 0.74"}, "bader_charges_e": {"H127": 0.0, "H130": 0.0}, "homo_lumo_gap_eV": {"r²SCAN+rVV10": 10.91, "HSE06-D3(BJ)": 11.49}}]}, "structures": {"about": "Positions in Å of the reacting groups and the atoms that hold them, with the vacuum along +z. The slab is periodic in its plane, so two bonded atoms may be printed a cell apart. The minima and saddles are r²SCAN+rVV10's.", "the path's start": "Ga1 3.66 -0.01 16.49; Ga6 3.66 3.17 16.27; Ga10 3.66 6.36 16.09; N126 3.66 3.23 18.35; H127 2.85 2.65 18.59; H128 4.49 2.68 18.59; Si129 3.63 4.80 19.22; H130 3.67 0.09 18.05; H131 2.41 4.86 20.04; H132 4.86 4.92 20.00; H133 3.58 5.90 18.20", "the saddle": "Ga1 3.65 0.04 16.28; Ga6 3.68 3.16 16.34; Ga10 3.65 6.33 16.17; N126 3.86 2.97 18.27; H127 3.53 1.43 18.22; H128 4.86 2.76 18.40; Si129 3.52 4.39 19.21; H130 3.51 0.55 18.06; H131 2.23 4.34 19.91; H132 4.63 4.68 20.14; H133 3.46 5.61 18.26", "the path's end": "Ga1 3.66 -0.01 16.09; Ga6 3.65 3.20 16.43; Ga10 3.67 6.34 16.24; N126 3.77 3.38 18.32; H127 3.32 0.21 18.41; H128 4.58 2.86 18.65; Si129 3.64 4.87 19.12; H130 3.96 -0.19 18.42; H131 2.36 5.17 19.79; H132 4.79 5.19 20.00; H133 3.67 6.05 18.06"}, "notes_on_the_results": {"doubts": ["As relaxed, the surface differs from the surface as it was built and described: it has gained 1 Ga–N bond.", "As the surface before the step was relaxed, Ga1–N126 formed, so it may differ from its description.", "At the path's start Si129–H130 parted already. No saddle was located for that, and one may lie higher.", "The barrier counts from a well 1.09 eV below the whole adsorbed gas, in which a ligand has passed to the surface (Ga1–H130 formed). It isn't that of a direct exchange."]}, "run_times": ["relaxations with the learned potential PET-MAD and D3(BJ) (128 atoms): 127 s on 8 vCPUs (AMD EPYC).", "search for the step's paths with the learned potential PET-MAD and D3(BJ) (133 atoms): 3,966 s on 16 vCPUs (AMD EPYC).", "r²SCAN+rVV10 relaxation in our DFT code, with the learned potential PET-MAD choosing the steps, 6 runs (128 to 133 atoms): 92 to 246 s each on 16 vCPUs (AMD EPYC).", "r²SCAN+rVV10 single point in our DFT code, with a search for lower electronic states, 9 runs (128 to 133 atoms): 166 to 303 s each on 16 vCPUs (AMD EPYC).", "r²SCAN+rVV10 relaxation of a molecule in our DFT code, with the learned potential PET-MAD choosing the steps, 2 runs (2 to 5 atoms): 20 to 28 s each on 8 vCPUs (AMD EPYC).", "r²SCAN+rVV10 single point of a molecule in our DFT code, with a search for lower electronic states, 2 runs (2 to 5 atoms): 20 to 37 s each on 8 vCPUs (AMD EPYC).", "r²SCAN+rVV10 search for saddles and their ends in our DFT code, with the learned potential PET-MAD choosing the steps, 3 runs (133 atoms): 864 to 1,443 s each on 16 vCPUs (AMD EPYC).", "rev-vdW-DF2 single point of a molecule in our DFT code, with a search for lower electronic states, 2 runs (2 to 5 atoms): 18 s each on 8 vCPUs (AMD EPYC).", "RPBE single point of a molecule in our DFT code, with a search for lower electronic states, 2 runs (2 to 5 atoms): 10 to 11 s each on 8 vCPUs (AMD EPYC).", "HSE06-D3(BJ) single point of a molecule in our DFT code, with a search for lower electronic states, 2 runs (2 to 5 atoms): 17 to 21 s each on 8 vCPUs (AMD EPYC).", "ωB97M-V single point of a molecule in our DFT code, with a search for lower electronic states, 2 runs (2 to 5 atoms): 43 to 58 s each on 8 vCPUs (AMD EPYC).", "rev-vdW-DF2 single point in our DFT code, with a search for lower electronic states, 2 runs (128 to 133 atoms): 123 to 171 s each on 16 vCPUs (AMD EPYC).", "RPBE single point in our DFT code, with a search for lower electronic states, 2 runs (128 to 133 atoms): 131 to 134 s each on 16 vCPUs (AMD EPYC).", "HSE06-D3(BJ) single point in our DFT code, with a search for lower electronic states, 2 runs (128 to 133 atoms): 24 to 30 s each on one H200.", "ωB97M-V single point in our DFT code, with a search for lower electronic states, 2 runs (128 to 133 atoms): 59 s each on one H200.", "rev-vdW-DF2 single points on 4 structures in our DFT code, with a search for lower electronic states (133 atoms): 683 s on 16 vCPUs (AMD EPYC).", "RPBE single points on 4 structures in our DFT code, with a search for lower electronic states (133 atoms): 469 s on 16 vCPUs (AMD EPYC).", "HSE06-D3(BJ) single points on 4 structures in our DFT code, with a search for lower electronic states (133 atoms): 115 s on one H200.", "ωB97M-V single points on 4 structures in our DFT code, with a search for lower electronic states (133 atoms): 248 s on one H200.", "r²SCAN+rVV10 force constants by finite differences in our DFT code, 6 runs (128 to 133 atoms): 488 to 1,205 s each on 16 vCPUs (AMD EPYC).", "r²SCAN+rVV10 force constants by finite differences in our DFT code, 2 runs (2 to 5 atoms): 37 to 80 s each on 8 vCPUs (AMD EPYC)."]}